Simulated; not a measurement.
{"formula": "Co2Al5", "space_group": "P6_3/mmc", "property": "relaxed structure and ground state", "method": {"name": "r²SCAN", "program": "dft", "in_general": "The crystal is relaxed with density functional theory in a plane-wave PAW code, using r²SCAN, a meta-GGA functional, with spin. DFT starts from a learned potential's guess (PET-MAD or PET-OMat) where that lies near the starting structure, and from the starting structure too where the guess goes far. A few collinear magnetic orders are tried wherever a moment survives, and the relaxation keeps the starting symmetry unless such an order lowers it. All this is at 0 K, for perfectly ordered crystals, without zero-point energy, spin–orbit coupling, a Hubbard U or long-range dispersion forces.", "caveats": ["r²SCAN puts the magnetic metals Cr, Fe and Co too low in energy beside many of their compounds, so one that has been made can seem unstable, most of all where that element is among its competing phases. In our tests, the formation energies of CoSb, Co₂P, Zr₂Co, HfCo₂, FeGe, FeSi and Cr₃Si lay about 0.1 to 0.2 eV per atom above measured ones, but those of Pt's alloys with Cr or Fe (CrPt₃, FePt, FePt₃ and Fe₃Pt) lay about as far below."]}, "notes": ["r²SCAN puts the magnetic metals Cr, Fe and Co too low in energy beside many of their compounds, so one that has been made can seem unstable, most of all where that element is among its competing phases. In our tests, the formation energies of CoSb, Co₂P, Zr₂Co, HfCo₂, FeGe, FeSi and Cr₃Si lay about 0.1 to 0.2 eV per atom above measured ones, but those of Pt's alloys with Cr or Fe (CrPt₃, FePt, FePt₃ and Fe₃Pt) lay about as far below."], "structure": {"cell": {"a": 7.613, "c": 7.52}, "sites": [["Co", "2c", "1/3", "2/3", 0.25], ["Co", "6h", 0.8731, 0.7462, 0.25], ["Al", "2a", 0, 0, 0], ["Al", "6h", 0.5318, 0.0636, 0.25], ["Al", "12k", 0.1938, 0.3876, 0.061]], "relaxed_in": "r²SCAN", "starting_structure": "a measured one from the Crystallography Open Database", "before_relaxation": {"space_group": "P6_3/mmc", "cell": {"a": 7.656, "c": 7.539}, "sites": [["Co", "2c", "1/3", "2/3", 0.25], ["Co", "6h", 0.872, 0.744, 0.25], ["Al", "2a", 0, 0, 0], ["Al", "6h", 0.533, 0.066, 0.25], ["Al", "12k", 0.196, 0.392, 0.061]]}}, "values": {"volume_Å3_per_atom": 13.48, "density_g_per_cm3": 4.45, "formation_energy_eV_per_atom": -0.408, "cohesive_energy_eV_per_atom": 4.32, "band_gap_eV": 0.0, "magnetic_order": "none"}, "measured": ["Measured at an unlisted temperature: a = 7.656 Å and c = 7.539 Å (Bradley and Cheng, Zeitschrift für Kristallographie, 1938; COD 1010445). Cells that old were often given in kX units, and so may be 0.2% too short. The relaxed volume is 1.4% smaller. In the measured cell, the relaxed fractional coordinates put every atom within 0.03 Å of its measured place."], "notes_on_the_results": {"notes": ["Relaxed Co₂Al₅: space group P6_3/mmc, 28 atoms in the primitive cell, 13.48 Å³ per atom, 4.45 g/cm³", "Neighbours: Co1 has 9 Al (6 at 2.32 and 3 at 2.62 Å). Co2 has 10 Al at 2.39 to 2.66 Å and 2 Co at 2.90 Å [icosahedron]. Al1 has 6 Co at 2.52 Å and 6 Al at 2.60 Å [icosahedron]. Al2 has 3 Co (2 at 2.39 and 1 at 2.62 Å) and 10 Al (4 at 2.73, 4 at 2.96 and 2 at 3.08 Å). Al3 has 4 Co (1 at 2.32, 1 at 2.50 and 2 at 2.66 Å) and 8 Al at 2.60 to 2.96 Å.", "Formation energy: −0.408 eV per atom, from ferromagnetic fcc Co (space group Fm-3m, lower in r²SCAN than its usual form) and fcc Al (space group Fm-3m).", "Magnetism: no moments. No lower state came from starting with parallel or opposed spins.", "Band gap (r²SCAN): none, so it is a metal. The density of states at the Fermi level, averaged over about 0.1 eV, is 0.12 per eV per atom."]}, "run_times": {"this_calculation": ["The learned potential PET-OMat, first guess at the structure, which DFT may not use (28 atoms): 12 s on 4 vCPUs (AMD EPYC).", "r²SCAN single point, 8 runs (28 atoms): from 11 s (3×3×3 k-mesh, spin-polarised) to 77 s (5×5×5 k-mesh, spin-polarised, light settings) on 4 vCPUs, summing to 3.7 min.", "r²SCAN single point, 3 runs (spin-polarised, light settings): from 7 s (28 atoms, 5×5×5 k-mesh) to 40 s (56 atoms, 90 k-points) on 16 vCPUs (AMD EPYC), summing to 83 s.", "r²SCAN relaxation (28 atoms, 5×5×5 k-mesh, 7 steps): 20 s on 4 vCPUs (AMD EPYC 9R45).", "r²SCAN single point with band energies (28 atoms, 150 k-points, bands at 80 k-points): 1.8 min on 4 vCPUs (Intel Xeon).", "Together these used 46 vCPU-minutes."]}}